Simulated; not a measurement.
{"formula": "CaAg2Zn", "space_group": "Cmcm", "property": "orbital make-up of the electronic states", "method": {"name": "r²SCAN, with Löwdin's projections of the states", "program": "our DFT code", "known_error": "In our tests on 61 crystals, our DFT code and VASP agreed within 0.05 eV on a centre and 1 point on a share nine times in ten, but another choice of orbitals often changes a share by 10 to 60% of itself, and typically moves a centre by 0.1 eV, or by 0.3 for an early metal's d and 0.7 for a metal's p."}, "notes": ["Our DFT code projects the states on free atoms' orbitals, made orthogonal by Löwdin's method, and our own script averages over energy, so counts and shares are approximate.", "A shell's centre is the mean energy of the middle 80% of its filled states, over all its element's atoms, and its marks are the means around their 10% and 90% points. Its count includes its share of the bonds, so a formally empty shell has one too.", "In our tests against measurement (in arXiv:1505.05245 and arXiv:2007.11150), r²SCAN put the d states of Zn and Cd 1.6 to 3.2 eV too high.", "Energies are from the Fermi level, and states are counted down to −12 eV, or −17 for Zn 3d. A shell may have gaps between its marks, so its centre is a mean and needn't be a level. Weight in a distant band can pull a mark far out, and the centre too.", "Densities of states are of both spins, and are converged to about 5%, except beside narrow peaks and in dips. Those at the Fermi level are averaged over about 0.1 eV, so beside a steep edge they take in its tail.", "The empty d shell of Ca is projected on for the shares, and not for the counts.", "The d shell of Ca is wide enough to take in part of the neighbours' states, so its weight at the Fermi level can be too high."], "caution": "Some of these results are doubtful; see the notes after them.", "structure": {"cell": {"a": 3.922, "b": 19.609, "c": 4.465}, "sites": [["Ca", "4c", 0, 0.1018, 0.25], ["Ag", "4c", 0, 0.461, 0.25], ["Ag", "4c", 0, 0.742, 0.25], ["Zn", "4c", 0, 0.3308, 0.25]], "relaxed_in": "r²SCAN", "starting_structure": "a calculated one from the Alexandria database"}, "values": {"filled_shells": {"Ag 4d": {"electrons_per_atom": 9.9, "centre_eV": -5.08, "lower_mark_eV": -6.1, "upper_mark_eV": -4.3}, "Zn 3d": {"electrons_per_atom": 10.0, "centre_eV": -7.59, "lower_mark_eV": -7.7, "upper_mark_eV": -7.0}}, "states_at_the_fermi_level_per_eV_per_atom": 0.38, "mean_states_per_eV_per_atom_in_ranges_from_the_fermi_level": {"−1.5 to 0 eV": 0.33, "−0.3 to 0 eV": 0.33, "0 to 0.3 eV": 0.45, "0 to 1.5 eV": 0.49}, "shares_at_the_fermi_level_percent": {"Ca 3d": 29, "Ag 4d": 5, "the rest": 66}, "states_at_the_fermi_level_per_eV_per_atom_of_its_element": {"Ca 3d": 0.45, "Ag 4d": 0.034, "Zn 3d": 0.005}}, "ground_state": {"method": "r²SCAN", "program": "our DFT code", "energy_above_hull_meV_per_atom": 43, "magnetic_order": "none"}, "notes_on_the_results": {"notes": ["Within 1.5 eV of the Fermi level the density of states, per eV and atom and averaged over about 0.1 eV, is highest (0.54) at +1.00 eV. Within 1.5 eV of the Fermi level it is lowest (0.27) at −1.40 eV.", "The rest of the states lies in shells that aren't named, such as most elements' outer s, or in no orbital, as between the atoms. At the Fermi level it is so large that the named shells are a poor description. Most metals' empty p shells aren't projected on, so their neighbours' counts and shares take in part of that weight.", "The remaining notes are on the crystal's structure and ground state.", "Another structure of this formula, one built by analogy with a form of CaAg₂Al, in space group Pnma, lies 42 meV per atom below the crystal."]}, "run_times": {"this_property": ["Our DFT code, r²SCAN single point with density of states, 2 runs (8 atoms, 648 k-points, 4,335-point k-mesh for the density of states): 46 to 64 s each on 16 vCPUs (Intel Xeon).", "Of these, the runs added for the analysis of the shells (methods run: r²SCAN) used 17 vCPU-minutes.", "Of these, the runs added for the analysis of the Fermi level (methods run: r²SCAN) used 12 vCPU-minutes.", "A calculation may also rest on runs that weren't added for it."]}}